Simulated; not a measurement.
{"formula": "TaCl4", "space_group": "C2/m", "property": "relaxed structure and ground state", "method": {"name": "optB88-vdW", "program": "VASP 6.6.1", "in_general": "The crystal is relaxed with density functional theory in VASP, a plane-wave PAW code, using optB88-vdW, a nonlocal van der Waals functional, with spin. DFT starts from a learned potential's guess (PET-MAD or PET-OMat) where that lies near the starting structure, and from the starting structure too where the guess goes far. A few collinear magnetic orders are tried wherever a moment survives, and the relaxation keeps the starting symmetry unless such an order lowers it. All this is at 0 K, for perfectly ordered crystals, without zero-point energy, spin–orbit coupling or a Hubbard U. VASP gives the energies, forces and stresses, and our own optimiser moves the atoms and the cell, with the stress corrected for the finite cutoff."}, "structure": {"cell": {"a": 11.778, "b": 6.801, "c": 8.199, "beta": 131.78}, "sites": [["Ta", "4g", 0, 0.2192, 0], ["Cl", "4i", 0.2181, 0, 0.182], ["Cl", "4i", 0.3107, 0, 0.8416], ["Cl", "8j", 0.03, 0.2444, 0.3088]], "relaxed_in": "optB88-vdW", "starting_structure": "a measured one from the Crystallography Open Database", "before_relaxation": {"space_group": "C2/m", "cell": {"a": 11.898, "b": 6.775, "c": 8.145, "beta": 131.53}, "sites": [["Ta", "4g", 0, 0.2203, 0], ["Cl", "4i", 0.2129, 0, 0.1855], ["Cl", "4i", 0.3129, 0, 0.8363], ["Cl", "8j", 0.023, 0.2438, 0.3017]]}}, "values": {"volume_Å3_per_atom": 24.49, "density_g_per_cm3": 4.38, "formation_energy_eV_per_atom": -1.569, "band_gap_eV": 1.08, "least_direct_gap_eV": 1.13, "magnetic_order": "none"}, "measured": ["Measured at an unlisted temperature: a = 11.898 Å, b = 6.775 Å, c = 8.145 Å and β = 131.53° (Zeitschrift für Kristallographie 211, 818, 1996; COD 8103875). The relaxed volume is 0.4% smaller. In the measured cell, the relaxed fractional coordinates put every atom within 0.09 Å of its measured place."], "notes_on_the_results": {"notes": ["Relaxed TaCl₄: space group C2/m, 10 atoms in the primitive cell, 24.49 Å³ per atom, 4.38 g/cm³", "Neighbours: Ta has 6 Cl (2 at 2.32, 2 at 2.44 and 2 at 2.54 Å) and 1 Ta at 2.98 Å [TaCl₆ octahedron, angles 82 to 105°]. Cl1 has 2 Ta at 2.44 Å (75° apart). Cl2 has 2 Ta at 2.54 Å (98° apart). Cl3 has 1 Ta at 2.32 Å.", "The strongest bonds, judged by their lengths, form chains, and the shortest contact between those is Cl–Cl at 3.54 Å.", "Formation energy: −1.569 eV per atom, from bcc Ta (space group Im-3m) and Cl₂ molecules.", "Magnetism: no moments. No lower state came from starting with parallel or opposed spins.", "Band gap (optB88-vdW): 1.08 eV, indirect, from a point near k = (0.34, 0.67, −0.25) to Γ. The least direct gap is 1.13 eV, at Γ. Here k is in the reciprocal axes of the conventional cell."]}, "run_times": {"this_calculation": ["VASP, optB88-vdW single point, 3 runs (10 atoms, 24 k-points, light settings): from 28 s to 67 s (spin-polarised) on 16 vCPUs (AMD EPYC), summing to 2.5 min.", "The learned potential PET-OMat, finite-difference Hessian to precondition DFT's relaxation, 2 runs (10 atoms): 8 to 10 s each on 4 vCPUs (Intel Xeon).", "VASP, optB88-vdW relaxation, 2 runs (10 atoms): 2.8 min (100 k-points, 3 steps) and 4.0 min (24 k-points, 5 steps) on 16 vCPUs (AMD EPYC).", "VASP, optB88-vdW single point with band energies (10 atoms, 45 k-points, bands at 89 k-points): 5.1 min on 16 vCPUs (AMD EPYC).", "Together these used 3.9 vCPU-hours."]}}